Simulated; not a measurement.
{"formula": "Na3Rh2VS6", "space_group": "C2/m", "property": "relaxed structure and formation energy", "method": {"name": "r²SCAN", "program": "dft", "known_error": "On compounds other than oxides and halides in our tests, it missed measured formation enthalpies by 0.06 eV per atom and volumes by 1.6% on average. Its competing phases and elements may have used any of our builds. Put on one zero, their energies agreed within 0.13 meV per atom in nine of ten, but about one magnetic run in fifty ended in another state."}, "notes": ["A learned potential took the relaxation's first steps, and DFT finished it. No distortion of lower symmetry was looked for, except any that an order of spins or orbitals brings, so the crystal may be unstable against one.", "The hull is built from a list of measured and predicted phases of these elements, in the same method. Most of those were relaxed by a learned potential and then loosely by DFT, which in a few left the potential's cell as it was.", "In our tests the cohesive energies of 22 transition metals missed by 0.4 eV per atom on average, and a compound carries its elements' errors in proportion.", "A label such as Na1 counts that element's sites, in the structure's order.", "The formation energy is relative to bcc Na, fcc Rh, bcc V and orthorhombic S₈.", "Our list of phases has no other structure of this formula, so none was compared.", "r²SCAN can choose the wrong magnetic order, or give one to a crystal that really has none."], "caution": "Some of these results are doubtful; see the notes after them.", "values": {"formation_energy_eV_per_atom": -1.049, "energy_above_hull_meV_per_atom": 21, "cohesive_energy_eV_per_atom": 4.09, "band_gap_eV": 0.46, "gap_is_direct": false, "least_direct_gap_eV": 0.61, "density_g_per_cm3": 4.02, "volume_Å3_per_atom": 17.83, "magnetic_order": "ferromagnetic", "kind_of_order_is_decided_in_this_method": false, "net_moment_μB_per_formula_unit": 2.0, "dimensions_of_bonding": 3, "is_polar": false, "nearest_neighbours_Å": {"Rh–S": 2.41, "V–S": 2.46, "Na–S": 2.8}, "neighbours": {"Na1": "6 S (2 at 2.80 and 4 at 2.85 Å) [NaS₆ octahedron, angles 78 to 102°]", "Na2": "6 S (2 at 2.80 and 4 at 2.85 Å) [NaS₆ octahedron, angles 78 to 102°]", "Rh": "6 S at 2.41 Å [RhS₆ octahedron, angles 83 to 95°]", "V": "6 S at 2.46 Å [VS₆ octahedron, angles 84 to 96°]", "S1": "2 Rh at 2.41 Å, 1 V at 2.46 Å and 3 Na (1 at 2.80 and 2 at 2.85 Å)", "S2": "2 Rh at 2.41 Å, 1 V at 2.46 Å and 3 Na (1 at 2.80 and 2 at 2.85 Å)"}, "shortest_distances_of_other_pairs_Å": {"Na–Na": 3.6, "Rh–V": 3.6, "Rh–Rh": 3.6, "Na–Rh": 3.8, "Na–V": 3.8}, "lowest_mixture_of_other_formulas": [{"formula": "NaRhS2", "space_group": "P-3m1", "share_of_atoms": 0.667, "formation_energy_eV_per_atom": -0.941, "structure_is_from": "Alexandria"}, {"formula": "NaVS2", "space_group": "R-3m", "share_of_atoms": 0.333, "formation_energy_eV_per_atom": -1.327, "structure_is_from": "the Materials Project"}], "energy_above_that_mixture_meV_per_atom": 21}, "structure": {"cell": {"a": 6.235, "b": 10.797, "c": 6.688, "beta": 108.1}, "sites": [["Na", "2a", 0, 0, 0], ["Na", "4g", 0, 0.3332, 0], ["Rh", "4h", 0, 0.1667, 0.5], ["V", "2d", 0, 0.5, 0.5], ["S", "4i", 0.2255, 0, 0.6971], ["S", "8j", 0.2356, 0.3299, 0.6967]], "relaxed_in": "r²SCAN", "before_relaxation": {"source": "a calculated one from the Alexandria database", "space_group": "C2/m", "cell": {"a": 6.269, "b": 10.858, "c": 6.72, "beta": 108.11}, "sites": [["Na", "2a", 0, 0, 0], ["Na", "4g", 0, 0.3324, 0], ["Rh", "4h", 0, 0.1666, 0.5], ["V", "2d", 0, 0.5, 0.5], ["S", "4i", 0.2271, 0, 0.6953], ["S", "8j", 0.2336, 0.331, 0.6945]]}}, "notes_on_the_results": {"notes": ["Another state ties with parallel spins, which are shown by convention.", "Through its 6 S, each Na shares edges with 6 Na, 4 Rh and 2 V, and corners with 4 Rh and 2 V. Through its 6 S, Rh shares edges with 6 Na, 3 Rh and 3 V, and corners with 6 Na. Through its 6 S, V shares edges with 6 Na and 6 Rh, and corners with 6 Na.", "The magnetic order is undecided, since the lowest states are too close to rank with confidence.", "The gap depends on the order: in r²SCAN and on the same k-points, another state, with opposed spins and no net moment, has a gap that is 0.11 eV wider.", "The band gap is indirect, from the zone-boundary point k = (0, 1, 0) to Γ. Both edges of the gap belong to the majority spin. The least direct gap within one spin lies at Γ. Here k is in the reciprocal axes of the conventional cell.", "Without a U, the gap in r²SCAN of a compound with moments on an open d shell can be several times too narrow."]}, "run_times": {"relaxation_and_ground_state": ["The learned potential PET-OMat, first guess at the structure, which DFT may not use (12 atoms): 7 s on 4 vCPUs (AMD EPYC).", "r²SCAN single point, 4 runs (12 atoms): from 7 s (63 k-points, light settings) to 18 s (45 k-points, spin-polarised) on 4 vCPUs (Intel Xeon), summing to 57 s.", "r²SCAN single point, 8 runs (spin-polarised): from 12 s (24 atoms, 32 k-points, light settings) to 35 s (24 atoms, 96 k-points) on 16 vCPUs (Intel Xeon), summing to 3.1 min.", "r²SCAN relaxation (12 atoms, 100 k-points, spin-polarised, 5 steps): 7 s on 16 vCPUs (AMD EPYC).", "r²SCAN single point with band energies, 3 runs (12 atoms, 192 k-points, spin-polarised): from 18 s (bands at 20 k-points) to 39 s (bands at 197 k-points) on 16 vCPUs (Intel Xeon), summing to 85 s.", "Together these used 78 vCPU-minutes."]}}